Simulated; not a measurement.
{"formula": "NbMnRh14", "space_group": "P4/mmm", "property": "altermagnetism and spin splitting", "method": {"name": "r²SCAN", "program": "dft", "known_error": "Its classing of a given order agreed with a second analysis for all 137 antiferromagnets in our tests, so it is as sure as the calculated order and structure."}, "notes": ["The remaining notes are on the crystal's structure and ground state.", "r²SCAN can give a metal moments that are too large, or that the real one lacks, and can choose the wrong order."], "structure": {"cell": {"a": 5.398, "c": 7.66}, "sites": [["Nb", "1a", 0, 0, 0], ["Mn", "1c", 0.5, 0.5, 0], ["Rh", "1b", 0, 0, 0.5], ["Rh", "1d", 0.5, 0.5, 0.5], ["Rh", "2e", 0, 0.5, 0.5], ["Rh", "2f", 0, 0.5, 0], ["Rh", "8r", 0.2499, 0.2499, 0.2512]], "relaxed_in": "r²SCAN", "starting_structure": "a calculated one from the Alexandria database"}, "values": {"is_altermagnet": false, "largest_spin_moment_within_a_sphere_μB": 3.79}, "ground_state": {"method": "r²SCAN", "program": "dft", "energy_above_hull_meV_per_atom": 34, "magnetic_order": "antiferromagnetic"}, "notes_on_the_results": {"notes": ["In the calculated order, spins are parallel out to 7.63 Å, and opposed in all of the Mn–Mn pairs at 7.66 Å and in all at 9.37 Å. The real crystal's pattern can be another.", "It isn't an altermagnet, since a translation takes one spin's atoms to the other's, which makes the two spins' bands the same at every k-point. None of the orders that were searched is one."]}}